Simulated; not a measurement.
{"material": "amorphous Ga₀.₇Zr₀.₃O₁.₆₅ on SiGe", "family": "amorphous insulators on silicon, germanium and other cubic channels", "design": {"channel": "SiGe", "host": "Ga", "guest": "Zr", "share": 0.3, "nitrogen": 0}, "what": "one periodic stack of amorphous Ga₀.₇Zr₀.₃O₁.₆₅ and SiGe(001), with two interfaces", "formula": "Ga34Zr15Ge44O97Si44", "method": "A stack is periodic, with two abrupt interfaces on SiGe(001), and has no native oxide, interlayer, hydrogen or fixed charge. The insulator has just enough extra anions to take the electrons of the faces' cut bonds. The channel is an unstrained, ordered cell of eight atoms, and not a random alloy. The insulator was melted and quenched between the faces by the learned potential PET-MAD, with every mass set to 25 u, under restraints that keep the channel whole, its back bonds free of anions, the anions apart and the film unpolarised. Then r²SCAN relaxed it for up to about eight steps at one k-point, with the channel's inner planes held, and lined up the two sides by the potentials at their atoms. The insulator's edges are medians over 6 cells of the glass alone, which PET-MAD quenched and r²SCAN relaxed. They are from PBE0 with 1/ε∞ of exact exchange, in one snapshot of PET-MAD's zero-point and 300 K vibrations. The channel's edges are HSE06's at r²SCAN's lattice, with the valence edge raised as spin–orbit coupling raises r²SCAN's. The code is our DFT code, but for the channel's lattice and spin–orbit shift and the glass's ε∞, which are VASP's.", "check_against_measurements": {"summary": "This method failed its check, against internal photoemission from one group on 12 channels and photoemission from seven groups on silicon. Between channels, a change in the insulator's conduction edge over the channel's valence edge was 0.68 eV off (root mean square), where 0.5 was allowed and predicting no change gives 0.70. A change of insulator was 0.69 eV off for electrons, against 0.64, and 0.87 for holes, against 0.92. Without silica, both were about twice as far off as predicting no change. Against internal photoemission, the conduction edges of insulators other than silica lay 0.5 eV too low on silicon, on average, and 0.5 eV too high on germanium. Barriers for holes were 0.7 eV too high on average, and Al₂O₃'s and HfO₂'s on silicon 0.9 to 2.3 eV too high. Nine of the alloy channels weren't compared, SiGe among them. The channel's gap, which the barrier for electrons subtracts, is unchecked, as are the density, the permittivity and the bonds.", "properties": {}}, "caveats": ["The potential feels no long-range field, and it sets where the ions near the interface end up, and so the interface's dipole. Melting eight pairs again in r²SCAN moved their mean barriers by up to 0.7 eV, and the standard errors leave that out.", "A stack has a gap if r²SCAN gives it over 0.3 eV at its one k-point. The others are averaged in, and the mean is unsound if they are the majority.", "By our own rule, a cell is partly crystallised if its cations' strongest Bragg peak is over half a perfect crystal's. Glassy ones have 0.15 to 0.4 of it, and some lie between.", "The hybrid's gaps of these glasses can miss those of real films by about 2 eV either way. Silica's is 9.9 eV against a measured 8.9 (Afanas'ev and Stesmans, 2000)."], "this_stack": {"electron_barrier_ev": 1.179, "hole_barrier_ev": 3.243, "r2scan_gap_at_one_k_point_ev": 1.021}, "mean_of_all_stacks": {"electron_barrier_ev": 0.588, "hole_barrier_ev": 3.833, "percent_with_a_gap": 100.0}, "partly_crystallised": false, "strongest_bragg_peak_of_the_cations": 0.201, "mean_atom_of_the_channel_faces": {"bonds_to_insulator_anions": 2.0, "bonds_to_insulator_cations": 0.0, "bonds_along_the_face": 0.0, "share_with_under_four_bonds": 0.0}, "largest_force_left_ev_angstrom": 0.073, "quench_ps": 14.1, "structure_from_learned_potential": {"lattice_angstrom": [[11.106, 0.0, 0.0], [0.0, 11.106, 0.0], [0.0, 0.0, 31.519]], "sites_fractional": [["Si", 0.9634, 0.9728, 0.4467], ["Ge", 0.2719, 0.2729, 0.4428], ["Si", 0.9854, 0.4686, 0.447], ["Ge", 0.2759, 0.7596, 0.4389], ["Si", 0.4834, 0.9673, 0.4437], ["Ge", 0.7657, 0.2623, 0.4386], ["Si", 0.4891, 0.4742, 0.44], ["Ge", 0.7555, 0.7616, 0.4384], ["Si", 0.1241, 0.3777, 0.3989], ["Ge", 0.3844, 0.1214, 0.401], ["Si", 0.1182, 0.8757, 0.4024], ["Ge", 0.3899, 0.622, 0.3956], ["Si", 0.6194, 0.368, 0.3949], ["Ge", 0.8828, 0.117, 0.3975], ["Si", 0.6165, 0.874, 0.3949], ["Ge", 0.8859, 0.6162, 0.4007], ["Si", 0.0058, 0.2484, 0.354], ["Ge", 0.2441, 0.0022, 0.3562], ["Si", 0.0037, 0.7488, 0.3552], ["Ge", 0.2475, 0.5023, 0.3537], ["Si", 0.4999, 0.2432, 0.3525], ["Ge", 0.7457, 0.0019, 0.353], ["Si", 0.505, 0.7475, 0.3507], ["Ge", 0.7478, 0.5021, 0.3541], ["Si", 0.1223, 0.125, 0.3083], ["Ge", 0.3778, 0.375, 0.3083], ["Si", 0.1223, 0.625, 0.3083], ["Ge", 0.3778, 0.875, 0.3083], ["Si", 0.6223, 0.125, 0.3083], ["Ge", 0.8778, 0.375, 0.3083], ["Si", 0.6223, 0.625, 0.3083], ["Ge", 0.8778, 0.875, 0.3083], ["Si", 0.0027, 0.0, 0.2643], ["Ge", 0.2472, 0.25, 0.2643], ["Si", 0.0027, 0.5, 0.2643], ["Ge", 0.2472, 0.75, 0.2643], ["Si", 0.5027, 0.0, 0.2643], ["Ge", 0.7472, 0.25, 0.2643], ["Si", 0.5027, 0.5, 0.2643], ["Ge", 0.7472, 0.75, 0.2643], ["Si", 0.1223, 0.375, 0.2202], ["Ge", 0.3778, 0.125, 0.2202], ["Si", 0.1223, 0.875, 0.2202], ["Ge", 0.3778, 0.625, 0.2202], ["Si", 0.6223, 0.375, 0.2202], ["Ge", 0.8778, 0.125, 0.2202], ["Si", 0.6223, 0.875, 0.2202], ["Ge", 0.8778, 0.625, 0.2202], ["Si", 0.0027, 0.25, 0.1762], ["Ge", 0.2472, 0.0, 0.1762], ["Si", 0.0027, 0.75, 0.1762], ["Ge", 0.2472, 0.5, 0.1762], ["Si", 0.5027, 0.25, 0.1762], ["Ge", 0.7472, 0.0, 0.1762], ["Si", 0.5027, 0.75, 0.1762], ["Ge", 0.7472, 0.5, 0.1762], ["Si", 0.1223, 0.125, 0.1321], ["Ge", 0.3778, 0.375, 0.1321], ["Si", 0.1223, 0.625, 0.1321], ["Ge", 0.3778, 0.875, 0.1321], ["Si", 0.6223, 0.125, 0.1321], ["Ge", 0.8778, 0.375, 0.1321], ["Si", 0.6223, 0.625, 0.1321], ["Ge", 0.8778, 0.875, 0.1321], ["Si", 0.0063, 0.0037, 0.0857], ["Ge", 0.2464, 0.2475, 0.0879], ["Si", 0.0022, 0.5054, 0.0876], ["Ge", 0.2442, 0.7543, 0.0857], ["Si", 0.5033, 0.0017, 0.0892], ["Ge", 0.7465, 0.251, 0.087], ["Si", 0.5068, 0.5026, 0.0888], ["Ge", 0.7501, 0.7447, 0.0878], ["Si", 0.1251, 0.3806, 0.0459], ["Ge", 0.3888, 0.1326, 0.045], ["Si", 0.1306, 0.889, 0.0377], ["Ge", 0.3879, 0.6316, 0.0465], ["Si", 0.6276, 0.3847, 0.0432], ["Ge", 0.881, 0.1331, 0.0424], ["Si", 0.6213, 0.8724, 0.0478], ["Ge", 0.8859, 0.6333, 0.0406], ["Si", 0.9888, 0.28, 0.0016], ["Ge", 0.3018, 0.9951, 0.9918], ["Si", 0.9781, 0.7893, 0.9985], ["Ge", 0.2783, 0.4873, 0.0054], ["Si", 0.4872, 0.2796, 0.0027], ["Ge", 0.7537, 0.9868, 0.0038], ["Si", 0.4936, 0.7665, 0.0014], ["Ge", 0.7745, 0.486, 0.9949], ["O", 0.3581, 0.0159, 0.591], ["Ga", 0.9386, 0.2823, 0.7732], ["Ga", 0.8241, 0.4331, 0.8906], ["O", 0.4683, 0.221, 0.8787], ["Ga", 0.9816, 0.5189, 0.5483], ["Ga", 0.094, 0.6138, 0.7286], ["Ga", 0.6018, 0.3519, 0.6208], ["O", 0.0357, 0.5056, 0.4922], ["O", 0.1897, 0.7895, 0.6362], ["O", 0.297, 0.7946, 0.5458], ["O", 0.0647, 0.2273, 0.962], ["O", 0.8693, 0.883, 0.9877], ["Zr", 0.8261, 0.2641, 0.5563], ["O", 0.7693, 0.5584, 0.6765], ["O", 0.1313, 0.0501, 0.5581], ["O", 0.3842, 0.3894, 0.4648], ["Ga", 0.6151, 0.5053, 0.6919], ["O", 0.9821, 0.4689, 0.6071], ["Zr", 0.6175, 0.6388, 0.9064], ["O", 0.9944, 0.7481, 0.7185], ["O", 0.5532, 0.2093, 0.9648], ["Zr", 0.0422, 0.0635, 0.8141], ["Ga", 0.5502, 0.4216, 0.772], ["Ga", 0.8991, 0.7698, 0.5849], ["O", 0.9979, 0.4595, 0.8849], ["O", 0.6039, 0.9445, 0.6523], ["Ga", 0.6634, 0.8236, 0.5373], ["Ga", 0.5515, 0.868, 0.8311], ["Ga", 0.3116, 0.8686, 0.7788], ["Zr", 0.7028, 0.5554, 0.5292], ["O", 0.2239, 0.4526, 0.6403], ["O", 0.996, 0.271, 0.5429], ["O", 0.775, 0.3345, 0.6141], ["O", 0.02, 0.5175, 0.689], ["O", 0.2447, 0.2618, 0.5819], ["O", 0.8718, 0.3777, 0.4496], ["Ga", 0.5192, 0.3714, 0.8666], ["O", 0.3883, 0.5422, 0.5529], ["O", 0.6852, 0.7254, 0.4893], ["O", 0.0244, 0.7419, 0.9538], ["O", 0.919, 0.4201, 0.8056], ["O", 0.3837, 0.3731, 0.9873], ["Ga", 0.7713, 0.2041, 0.8558], ["Zr", 0.6919, 0.1981, 0.7202], ["O", 0.2283, 0.3544, 0.8992], ["O", 0.4218, 0.7503, 0.6239], ["O", 0.5805, 0.9277, 0.5706], ["O", 0.7537, 0.5725, 0.8574], ["O", 0.8625, 0.2924, 0.7224], ["Ga", 0.7775, 0.9501, 0.9044], ["O", 0.5609, 0.7006, 0.9618], ["O", 0.9334, 0.9562, 0.8876], ["O", 0.6201, 0.6764, 0.5675], ["Zr", 0.2081, 0.8953, 0.5829], ["Zr", 0.5599, 0.9284, 0.7143], ["Ga", 0.9472, 0.112, 0.6518], ["O", 0.9917, 0.7246, 0.8642], ["O", 0.219, 0.2113, 0.4889], ["O", 0.6246, 0.2793, 0.7721], ["O", 0.0338, 0.8484, 0.5656], ["O", 0.2388, 0.6485, 0.4757], ["O", 0.8978, 0.657, 0.7989], ["O", 0.7302, 0.8146, 0.721], ["Ga", 0.5961, 0.1419, 0.5167], ["Ga", 0.7943, 0.905, 0.766], ["Ga", 0.4846, 0.618, 0.5975], ["O", 0.2171, 0.9596, 0.8169], ["Zr", 0.5314, 0.096, 0.9151], ["O", 0.8, 0.8353, 0.6296], ["O", 0.6979, 0.0288, 0.7492], ["O", 0.6853, 0.3488, 0.8618], ["O", 0.6828, 0.1403, 0.5661], ["Ga", 0.1885, 0.2952, 0.6386], ["O", 0.9644, 0.6885, 0.6321], ["O", 0.4739, 0.503, 0.9017], ["O", 0.0213, 0.2605, 0.6504], ["O", 0.2449, 0.5887, 0.8616], ["O", 0.524, 0.1146, 0.7096], ["O", 0.6389, 0.341, 0.6822], ["O", 0.9829, 0.0413, 0.4908], ["Zr", 0.0706, 0.2831, 0.9017], ["O", 0.9601, 0.9422, 0.7712], ["O", 0.5146, 0.712, 0.855], ["O", 0.7815, 0.1092, 0.6633], ["O", 0.6877, 0.0718, 0.8756], ["O", 0.8634, 0.8698, 0.4556], ["O", 0.4021, 0.8691, 0.9846], ["O", 0.6876, 0.0006, 0.9517], ["Ga", 0.0349, 0.8315, 0.9056], ["O", 0.8779, 0.269, 0.8958], ["Ga", 0.3887, 0.6131, 0.8328], ["O", 0.4874, 0.2211, 0.624], ["O", 0.3889, 0.96, 0.671], ["O", 0.7353, 0.7859, 0.8969], ["Ga", 0.971, 0.9936, 0.5466], ["O", 0.5644, 0.5018, 0.4842], ["O", 0.5391, 0.5087, 0.6374], ["O", 0.0801, 0.1953, 0.7783], ["O", 0.902, 0.087, 0.5921], ["O", 0.7234, 0.2299, 0.4927], ["O", 0.1272, 0.1293, 0.8696], ["O", 0.3831, 0.8705, 0.4591], ["Ga", 0.142, 0.2048, 0.5389], ["Zr", 0.8454, 0.724, 0.6786], ["Ga", 0.258, 0.6403, 0.5323], ["O", 0.4503, 0.7688, 0.7103], ["O", 0.6001, 0.4171, 0.5617], ["Zr", 0.05, 0.5688, 0.8342], ["O", 0.4602, 0.4599, 0.8195], ["O", 0.8301, 0.433, 0.5334], ["O", 0.0227, 0.9863, 0.6749], ["O", 0.3431, 0.0603, 0.9396], ["Zr", 0.9003, 0.4053, 0.6586], ["O", 0.4739, 0.9126, 0.7813], ["O", 0.8077, 0.9009, 0.5518], ["O", 0.24, 0.6451, 0.6999], ["Ga", 0.4046, 0.1345, 0.6708], ["O", 0.4609, 0.9594, 0.8719], ["O", 0.19, 0.8831, 0.9046], ["O", 0.8743, 0.1608, 0.8131], ["O", 0.8615, 0.6451, 0.5488], ["O", 0.3428, 0.6974, 0.7852], ["O", 0.2609, 0.1976, 0.6758], ["O", 0.5645, 0.0135, 0.4832], ["Ga", 0.0562, 0.9047, 0.7217], ["Ga", 0.7953, 0.5279, 0.7956], ["Ga", 0.4731, 0.9062, 0.6156], ["Ga", 0.3044, 0.8115, 0.6786], ["Zr", 0.275, 0.0081, 0.8789], ["O", 0.4589, 0.2341, 0.53], ["O", 0.4703, 0.4957, 0.7259], ["Zr", 0.7309, 0.0012, 0.6091], ["O", 0.7224, 0.8502, 0.8172], ["O", 0.2196, 0.8785, 0.7303], ["O", 0.2442, 0.5617, 0.9583], ["Zr", 0.1267, 0.5939, 0.6324], ["O", 0.8886, 0.3754, 0.9845], ["O", 0.1303, 0.5549, 0.7797], ["O", 0.1302, 0.5966, 0.566], ["Ga", 0.3866, 0.1763, 0.5798], ["Ga", 0.3802, 0.6312, 0.7317], ["Ga", 0.2963, 0.4995, 0.9089], ["O", 0.7405, 0.5123, 0.9381], ["Ga", 0.4628, 0.4081, 0.5263], ["Ga", 0.8258, 0.7362, 0.8466], ["O", 0.673, 0.5302, 0.7596]]}, "structure_after_r2scan": {"lattice_angstrom": [[11.106, 0.0, 0.0], [0.0, 11.106, 0.0], [0.0, 0.0, 31.519]], "sites_fractional": [["Si", 0.9611, 0.9728, 0.445], ["Ge", 0.2668, 0.2699, 0.4413], ["Si", 0.9801, 0.469, 0.4455], ["Ge", 0.2724, 0.7584, 0.4375], ["Si", 0.4799, 0.9667, 0.4416], ["Ge", 0.7614, 0.2626, 0.4374], ["Si", 0.4842, 0.4717, 0.4383], ["Ge", 0.7527, 0.7627, 0.4365], ["Si", 0.1215, 0.3775, 0.3988], ["Ge", 0.3816, 0.1222, 0.4002], ["Si", 0.1161, 0.8746, 0.4023], ["Ge", 0.3873, 0.6228, 0.3949], ["Si", 0.6164, 0.3665, 0.394], ["Ge", 0.8805, 0.1189, 0.3972], ["Si", 0.6148, 0.8736, 0.3939], ["Ge", 0.8826, 0.618, 0.4004], ["Si", 0.0046, 0.2488, 0.3534], ["Ge", 0.2428, 0.0, 0.3556], ["Si", 0.0022, 0.749, 0.3546], ["Ge", 0.2465, 0.5004, 0.3531], ["Si", 0.4981, 0.2422, 0.3515], ["Ge", 0.7452, 0.001, 0.3523], ["Si", 0.504, 0.7469, 0.3499], ["Ge", 0.7469, 0.5009, 0.3537], ["Si", 0.1223, 0.125, 0.3083], ["Ge", 0.3778, 0.375, 0.3083], ["Si", 0.1223, 0.625, 0.3083], ["Ge", 0.3778, 0.875, 0.3083], ["Si", 0.6223, 0.125, 0.3083], ["Ge", 0.8778, 0.375, 0.3083], ["Si", 0.6223, 0.625, 0.3083], ["Ge", 0.8778, 0.875, 0.3083], ["Si", 0.0027, 0.0, 0.2643], ["Ge", 0.2472, 0.25, 0.2643], ["Si", 0.0027, 0.5, 0.2643], ["Ge", 0.2472, 0.75, 0.2643], ["Si", 0.5027, 0.0, 0.2643], ["Ge", 0.7472, 0.25, 0.2643], ["Si", 0.5027, 0.5, 0.2643], ["Ge", 0.7472, 0.75, 0.2643], ["Si", 0.1223, 0.375, 0.2202], ["Ge", 0.3778, 0.125, 0.2202], ["Si", 0.1223, 0.875, 0.2202], ["Ge", 0.3778, 0.625, 0.2202], ["Si", 0.6223, 0.375, 0.2202], ["Ge", 0.8778, 0.125, 0.2202], ["Si", 0.6223, 0.875, 0.2202], ["Ge", 0.8778, 0.625, 0.2202], ["Si", 0.0027, 0.25, 0.1762], ["Ge", 0.2472, 0.0, 0.1762], ["Si", 0.0027, 0.75, 0.1762], ["Ge", 0.2472, 0.5, 0.1762], ["Si", 0.5027, 0.25, 0.1762], ["Ge", 0.7472, 0.0, 0.1762], ["Si", 0.5027, 0.75, 0.1762], ["Ge", 0.7472, 0.5, 0.1762], ["Si", 0.1223, 0.125, 0.1321], ["Ge", 0.3778, 0.375, 0.1321], ["Si", 0.1223, 0.625, 0.1321], ["Ge", 0.3778, 0.875, 0.1321], ["Si", 0.6223, 0.125, 0.1321], ["Ge", 0.8778, 0.375, 0.1321], ["Si", 0.6223, 0.625, 0.1321], ["Ge", 0.8778, 0.875, 0.1321], ["Si", 0.0047, 0.004, 0.0854], ["Ge", 0.2458, 0.247, 0.088], ["Si", 0.0014, 0.5048, 0.0874], ["Ge", 0.2446, 0.7536, 0.0858], ["Si", 0.5023, 0.0011, 0.0889], ["Ge", 0.746, 0.2509, 0.0871], ["Si", 0.506, 0.5028, 0.0885], ["Ge", 0.7493, 0.7446, 0.0881], ["Si", 0.1221, 0.3775, 0.0455], ["Ge", 0.3855, 0.1302, 0.0443], ["Si", 0.1264, 0.885, 0.0374], ["Ge", 0.3839, 0.6282, 0.0454], ["Si", 0.624, 0.3809, 0.0426], ["Ge", 0.8767, 0.1309, 0.0414], ["Si", 0.6183, 0.8689, 0.0473], ["Ge", 0.8822, 0.6315, 0.0399], ["Si", 0.985, 0.2778, 0.0014], ["Ge", 0.298, 0.9893, 0.9924], ["Si", 0.9737, 0.7867, 0.9978], ["Ge", 0.2737, 0.4826, 0.0046], ["Si", 0.483, 0.2769, 0.0018], ["Ge", 0.7508, 0.9821, 0.0038], ["Si", 0.49, 0.7642, 0.0009], ["Ge", 0.7712, 0.4815, 0.9952], ["O", 0.3523, 0.0118, 0.5884], ["Ga", 0.9278, 0.2748, 0.773], ["Ga", 0.816, 0.4266, 0.8914], ["O", 0.4617, 0.2131, 0.878], ["Ga", 0.9744, 0.5152, 0.5473], ["Ga", 0.083, 0.6089, 0.7281], ["Ga", 0.5936, 0.3476, 0.6192], ["O", 0.0298, 0.5042, 0.4912], ["O", 0.181, 0.7852, 0.635], ["O", 0.2854, 0.7925, 0.5431], ["O", 0.0594, 0.2238, 0.9615], ["O", 0.8667, 0.8819, 0.9849], ["Zr", 0.8191, 0.2608, 0.5552], ["O", 0.7599, 0.5544, 0.6752], ["O", 0.124, 0.0468, 0.5577], ["O", 0.3795, 0.3868, 0.4628], ["Ga", 0.6052, 0.5014, 0.6895], ["O", 0.9739, 0.464, 0.6063], ["Zr", 0.6091, 0.632, 0.9059], ["O", 0.9846, 0.7435, 0.7173], ["O", 0.547, 0.206, 0.9633], ["Zr", 0.0316, 0.0559, 0.8145], ["Ga", 0.5416, 0.4178, 0.7705], ["Ga", 0.8925, 0.7664, 0.5839], ["O", 0.9893, 0.4526, 0.8841], ["O", 0.5953, 0.9398, 0.6506], ["Ga", 0.6582, 0.8201, 0.5352], ["Ga", 0.5414, 0.8622, 0.8303], ["Ga", 0.3017, 0.8638, 0.7784], ["Zr", 0.6967, 0.5523, 0.5271], ["O", 0.2151, 0.4475, 0.6391], ["O", 0.9882, 0.2657, 0.5405], ["O", 0.7663, 0.3315, 0.613], ["O", 0.0101, 0.5132, 0.688], ["O", 0.236, 0.259, 0.5796], ["O", 0.8635, 0.3815, 0.448], ["Ga", 0.5104, 0.3643, 0.8659], ["O", 0.3804, 0.5384, 0.551], ["O", 0.6828, 0.7234, 0.4873], ["O", 0.0183, 0.7354, 0.9532], ["O", 0.9121, 0.4144, 0.8043], ["O", 0.3786, 0.3686, 0.9855], ["Ga", 0.7622, 0.1968, 0.8565], ["Zr", 0.6819, 0.194, 0.719], ["O", 0.22, 0.3481, 0.8972], ["O", 0.413, 0.7465, 0.6206], ["O", 0.5749, 0.9228, 0.5689], ["O", 0.7452, 0.5657, 0.8572], ["O", 0.8532, 0.2856, 0.7216], ["Ga", 0.7698, 0.9429, 0.9049], ["O", 0.5546, 0.6962, 0.9609], ["O", 0.9242, 0.9477, 0.8857], ["O", 0.6122, 0.673, 0.5648], ["Zr", 0.2017, 0.892, 0.5818], ["Zr", 0.5502, 0.9231, 0.7128], ["Ga", 0.9375, 0.1077, 0.6511], ["O", 0.9813, 0.7173, 0.8639], ["O", 0.216, 0.2044, 0.4873], ["O", 0.6129, 0.2739, 0.7704], ["O", 0.0272, 0.8445, 0.5646], ["O", 0.2363, 0.6445, 0.4739], ["O", 0.8877, 0.652, 0.7983], ["O", 0.7193, 0.8109, 0.7192], ["Ga", 0.5906, 0.1399, 0.5152], ["Ga", 0.7828, 0.8994, 0.765], ["Ga", 0.4773, 0.6147, 0.595], ["O", 0.2068, 0.9541, 0.8158], ["Zr", 0.524, 0.0894, 0.9153], ["O", 0.7917, 0.8308, 0.6282], ["O", 0.688, 0.0239, 0.7476], ["O", 0.6769, 0.3421, 0.8619], ["O", 0.6752, 0.1374, 0.5649], ["Ga", 0.178, 0.2906, 0.6363], ["O", 0.9559, 0.6836, 0.631], ["O", 0.465, 0.4977, 0.9], ["O", 0.0116, 0.2563, 0.6487], ["O", 0.2363, 0.5809, 0.8603], ["O", 0.5147, 0.1092, 0.7077], ["O", 0.6288, 0.337, 0.6807], ["O", 0.9795, 0.0387, 0.4898], ["Zr", 0.0627, 0.2762, 0.9013], ["O", 0.9485, 0.9362, 0.7708], ["O", 0.5066, 0.7055, 0.8538], ["O", 0.7718, 0.1056, 0.6619], ["O", 0.6798, 0.0633, 0.8754], ["O", 0.8594, 0.8715, 0.4534], ["O", 0.3984, 0.8652, 0.9828], ["O", 0.6808, 0.9958, 0.9518], ["Ga", 0.0263, 0.8245, 0.9051], ["O", 0.8697, 0.2622, 0.8957], ["Ga", 0.3808, 0.6064, 0.8321], ["O", 0.4779, 0.2181, 0.6221], ["O", 0.3803, 0.9552, 0.6691], ["O", 0.7254, 0.7803, 0.8959], ["Ga", 0.9641, 0.9897, 0.5455], ["O", 0.56, 0.4992, 0.4823], ["O", 0.532, 0.5056, 0.635], ["O", 0.0688, 0.1858, 0.7778], ["O", 0.894, 0.0823, 0.5914], ["O", 0.7186, 0.228, 0.4916], ["O", 0.1176, 0.1223, 0.8691], ["O", 0.3777, 0.8718, 0.4568], ["Ga", 0.1343, 0.1997, 0.5365], ["Zr", 0.8368, 0.7197, 0.6775], ["Ga", 0.2492, 0.6367, 0.5307], ["O", 0.4388, 0.7645, 0.7084], ["O", 0.5934, 0.4143, 0.5598], ["Zr", 0.0418, 0.5635, 0.8341], ["O", 0.452, 0.4536, 0.8183], ["O", 0.824, 0.4296, 0.5327], ["O", 0.0093, 0.9806, 0.6748], ["O", 0.3342, 0.0532, 0.939], ["Zr", 0.8913, 0.4006, 0.6577], ["O", 0.4645, 0.9061, 0.7799], ["O", 0.8013, 0.8988, 0.5505], ["O", 0.229, 0.6403, 0.6989], ["Ga", 0.396, 0.1295, 0.6689], ["O", 0.4517, 0.9534, 0.8706], ["O", 0.1813, 0.8751, 0.9023], ["O", 0.864, 0.1552, 0.8131], ["O", 0.8547, 0.6421, 0.5478], ["O", 0.3347, 0.6925, 0.7845], ["O", 0.2498, 0.1878, 0.6718], ["O", 0.5607, 0.0113, 0.4816], ["Ga", 0.0453, 0.9001, 0.7216], ["Ga", 0.7869, 0.5212, 0.796], ["Ga", 0.4658, 0.9015, 0.6136], ["Ga", 0.2925, 0.8097, 0.678], ["Zr", 0.2665, 0.0025, 0.8785], ["O", 0.4528, 0.2319, 0.5283], ["O", 0.4628, 0.4941, 0.7245], ["Zr", 0.7226, 0.9973, 0.6076], ["O", 0.7112, 0.8425, 0.8156], ["O", 0.2095, 0.8744, 0.7297], ["O", 0.2376, 0.556, 0.9572], ["Zr", 0.1188, 0.5901, 0.6318], ["O", 0.8865, 0.3736, 0.9828], ["O", 0.1201, 0.553, 0.7792], ["O", 0.1234, 0.5924, 0.5654], ["Ga", 0.3777, 0.1732, 0.5776], ["Ga", 0.3696, 0.6276, 0.7307], ["Ga", 0.2874, 0.4926, 0.9081], ["O", 0.7331, 0.507, 0.9382], ["Ga", 0.4564, 0.4054, 0.5245], ["Ga", 0.816, 0.7302, 0.846], ["O", 0.6663, 0.5237, 0.7594]]}, "definitions": "The barrier for holes is the channel's valence edge less the insulator's, and that for electrons is the insulator's conduction edge less the channel's. By our own rule, the glass's valence edge passes over one filled level for every 20 anions, which in oxides usually puts it 0.2 to 0.7 eV under the highest, and with nitrogen can put it further. Its conduction edge passes over up to as many empty levels that are spread over fewer than ten atoms.", "run_times": ["r²SCAN and HSE06 on the channel's crystal in our DFT code (8 atoms): 40 s on 16 vCPUs (AMD EPYC).", "melt, quench and vibrations of the glass with PET-MAD, 6 runs (114 atoms): 2,698 to 2,878 s each on 4 vCPUs (AMD EPYC).", "r²SCAN relaxation of the glass in our DFT code, 6 runs (114 atoms): 90 to 799 s each on 16 vCPUs (AMD EPYC, Intel Xeon).", "levels of the glass in our DFT code, once with HSE06 and twice with dielectric-dependent PBE0, 6 runs (114 atoms): 331 to 737 s each on 16 vCPUs (AMD EPYC, Intel Xeon).", "melt and quench of the insulator on the channel with PET-MAD, 10 runs (234 atoms): 567 to 1,895 s each on 16 vCPUs (AMD EPYC, Intel Xeon).", "r²SCAN relaxation of the stack in our DFT code, 10 runs (234 atoms): 192 to 369 s each on 16 vCPUs (AMD EPYC, Intel Xeon)."]}